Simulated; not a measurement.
{"formula": "CsLiNpSe3", "space_group": "Cmcm", "property": "refractive index and optical absorption", "method": {"name": "r²SCAN+rVV10 by independent particles, moved to HSE06's gap, without excitons, local fields, phonons or spin–orbit coupling", "program": "dft", "known_error": "In our test on PbTe, whose gap spin–orbit coupling nearly closes, this method falsely made it a solar cell of 28% efficiency."}, "notes": ["Spin–orbit coupling, which is left out, splits a partly filled f shell, and may change the gap and this spectrum markedly.", "The onsets share the error of HSE06's gap. We have no test on such magnets, and in our tests on four magnetic dioxides of actinides HSE06 missed the measured gap by 0.3 eV on average.", "Coordinates of k are in the reciprocal axes of the conventional cell.", "The remaining notes are on the crystal's structure and ground state.", "A partly filled 5f shell has several states in r²SCAN, and a calculation can end in one that is up to 0.1 eV per atom above the lowest, with another gap and another ranking of the magnetic orders.", "The ground state's moments on neptunium are the spins alone, without the orbital moments that spin–orbit coupling brings. The real moments on neptunium, and their order, may be quite different, or they may vanish.", "r²SCAN puts the filled 5f levels of neptunium too high and the empty ones too low, so the real gap may be much wider than r²SCAN's.", "With spin–orbit coupling a gap in r²SCAN+rVV10 is usually too narrow, so it needn't be nearer the real one than the gap without.", "r²SCAN+rVV10 can choose the wrong magnetic order, or give one to a crystal that really has none."], "caution": "Some of these results are doubtful; see the notes after them.", "values": {"refractive_index_at_long_wavelengths": 2.31, "electronic_permittivity": 5.35, "refractive_index_at_589_nm": 2.61, "refractive_index_at_589_nm_by_polarisation": {"along a": 2.8, "along b": 2.31, "along c": 2.69}, "birefringence_at_long_wavelengths": 0.255, "birefringence_at_589_nm": 0.496, "abbe_number": null, "onset_of_direct_absorption_at_1_per_μm_eV": 2.15, "onset_above_band_gap_eV": 0.17, "onset_of_direct_absorption_at_10_per_μm_eV": 2.73, "direct_absorption_at_589_nm_per_μm": 0.62, "efficiency_of_an_ideal_solar_cell_0.5_μm_thick_by_direct_absorption_percent": 18.9}, "structure": {"cell": {"a": 4.24, "b": 15.312, "c": 10.95}, "sites": [["Cs", "4c", 0, 0.2603, 0.25], ["Li", "4c", 0, 0.5403, 0.25], ["Np", "4a", 0, 0, 0], ["Se", "4c", 0, 0.9514, 0.25], ["Se", "8f", 0, 0.3814, 0.5477]], "relaxed_in": "r²SCAN+rVV10", "starting_structure": "a calculated one from the Open Quantum Materials Database"}, "ground_state": {"method": "r²SCAN+rVV10", "program": "dft", "energy_above_hull_meV_per_atom": 0, "magnetic_order": "ferromagnetic", "kind_of_order_is_decided_in_this_method": false}, "notes_on_the_results": {"notes": ["Spin–orbit coupling takes much of r²SCAN+rVV10's gap, so this spectrum, which lacks it, may be far from the real one.", "Every transition is moved up by 1.13 eV, which makes the least direct gap 2.00 eV, as in HSE06. That is also its band gap, to within 0.02 eV.", "The transition across r²SCAN+rVV10's least direct gap, at the zone-boundary point k = (0.5, 0.5, 0), is forbidden or nearly so: its Kane energy 2|p|²/m is under 0.01 eV. The first transition at that point whose mean Kane energy is 1 eV or more lies 1.54 eV higher.", "Some polarisation reaches 1 per μm at 2.06 eV, and at 2.29 eV all of them do, a spread of 0.23 eV. By axis, it is first reached at 2.06 eV along a, 2.29 eV along b and 2.19 eV along c.", "Up to 9 eV, the mean ε₂, smoothed by 0.1 eV, has peaks of 5.6 at 5.1 eV, 5.6 at 6.2 eV and 5.6 at 8.5 eV.", "Light of 589 nm lies above the direct gap, so the index there is the real part of a complex one, which we haven't tested and which can change fast with the wavelength. The mean index rises by 0.0914 from 656 to 486 nm, for an Abbe number of 17.6, which doesn't count, since the crystal absorbs at or near those wavelengths.", "Sunlight (AM1.5G) offers 15.0 mA/cm² above the band gap of 1.98 eV, of which a film 500 nm thick on a mirror, with no reflection at its front, absorbs 12.3. With only the radiative loss of a perfect absorber with that gap, a film's efficiency would be 18.9%. That is as uncertain as the absorption near the edge.", "The shift exceeds the gap that it corrects, so the strength of the absorption near the edge is uncertain. Where that absorption is strong, the index is uncertain too, even at long wavelengths. In a magnet one shift for all transitions is crude, and those within an ion's own shell, which colour many such crystals, are missing. With Np, spin–orbit coupling could lower the edge by anything from almost nothing to about 1.2 eV, and no value from this spectrum is corrected for that. If p, d or f levels of Np form a band edge, spin–orbit coupling mixes them, which can brighten a weak or forbidden transition, though not one that parity forbids, and can shrink the spread between polarisations. r²SCAN+rVV10 misplaces the f levels of Np, so the transitions from or to them are unreliable.", "The remaining notes are on the crystal's structure and ground state.", "The magnetic order is undecided, since the lowest states are too close to rank with confidence."]}, "run_times": {"this_property": ["HSE06 single point with band energies, 2 runs (12 atoms, 24 k-points, bands at 4 k-points, spin-polarised): 5.7 to 14 min each on 16 vCPUs (Intel Xeon).", "PBEsol+U single point, 2 runs (12 atoms, 10 k-points, spin-polarised): 19 to 97 s each on 4 vCPUs (Intel Xeon).", "PBEsol+U search for the lowest filling of the orbitals (12 atoms, 10 k-points, spin-polarised, light settings): 4.8 min on 4 vCPUs (Intel Xeon).", "r²SCAN+rVV10 single point with independent-particle optics, 2 runs (12 atoms, 81 k-points, spin-polarised): 3.7 min (1 k-point for the optics, 44 empty bands) and 9.3 min (87 empty bands, k·p interpolation between the k-points) on 16 vCPUs (Intel Xeon).", "Together these used 9.1 vCPU-hours."]}}